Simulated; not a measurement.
{"formula": "Co3OF5", "space_group": "Pmn2_1", "property": "magnetic ordering temperature, exchange couplings and magnons", "method": {"name": "r²SCAN+U (U = 2.3 eV on Co) fit to collinear orders' energies, with a classical Monte Carlo", "program": "The DFT code and UppASD 6.0.2", "known_error": "On oxides and fluorides with a U it was mostly too low, and came within a quarter of the measured ordering temperature for 7 of 9 in our first test but only 1 of 11 in a second, where it gave 0.1 to 2 times the measured one, and it was far too high for a ferromagnetic iodide."}, "notes": ["These values belong to the calculated collinear order, which may well not be the real one, and another order would have others.", "The couplings are from the energies of collinear orders, with the relaxed crystal held. 24 runs were made, in cells of up to 36 atoms. The k-meshes have 24 to 48 points.", "The magnons are from linear spin-wave theory without anisotropy.", "The Curie–Weiss temperature is much rougher than an ordering temperature, and can have the wrong sign where couplings compete.", "A coupling's neighbours are the number of such pairs that an atom of its first site has, on average.", "With a U the couplings and magnons may still be too strong. Classical spins order too low, which can hide that in the temperature.", "An element's sites are numbered as they come in the structure.", "The remaining notes are on the crystal's structure and ground state.", "In our tests on five chlorides and bromides, the gap in r²SCAN with a U was up to 1.5 eV too narrow. We have tested no fluoride, whose gap may be several eV too narrow.", "r²SCAN+U can choose the wrong magnetic order, or give one to a crystal that really has none."], "structure": {"cell": {"a": 9.417, "b": 4.652, "c": 4.616}, "sites": [["Co", "2a", 0, 0.2114, 0], ["Co", "4b", 0.1604, 0.7502, 0.4606], ["O", "2a", 0, 0.9448, 0.2656], ["F", "2a", 0, 0.5249, 0.6867], ["F", "4b", 0.1652, 0.0518, 0.7717], ["F", "4b", 0.1669, 0.4376, 0.161]], "relaxed_in": "r²SCAN+U (U = 2.3 eV on Co)", "starting_structure": "a calculated one from the Materials Project"}, "values": {"neel_temperature_K": 91, "mean_field_temperature_K": 287, "curie_weiss_temperature_K": -300, "model_keeps_the_order": true, "magnon_bandwidth_meV": 43, "fastest_magnon_speed_km_per_s": 8.5, "slowest_magnon_speed_km_per_s": 4.2, "mean_spins_with_what_they_induce_μB": {"Co1": 4.0, "Co2": 3.0}, "chief_couplings": [{"pair": "Co2–Co2", "distance_Å": 3.02, "neighbours": 1, "spins": "parallel", "J_meV": 3.8}, {"pair": "Co2–Co2", "distance_Å": 3.69, "neighbours": 4, "spins": "opposed", "J_meV": -2.0}, {"pair": "Co1–Co2", "distance_Å": 3.21, "neighbours": 2, "spins": "parallel", "J_meV": -1.5}, {"pair": "Co1–Co2", "distance_Å": 3.38, "neighbours": 2, "spins": "opposed", "J_meV": -42.7}, {"pair": "Co1–Co2", "distance_Å": 3.62, "neighbours": 2, "spins": "opposed", "J_meV": -1.9}, {"pair": "Co1–Co2", "distance_Å": 3.62, "neighbours": 2, "spins": "opposed", "J_meV": -1.6}, {"pair": "Co1–Co2", "distance_Å": 3.84, "neighbours": 2, "spins": "opposed", "J_meV": -4.5}, {"pair": "Co1–Co2", "distance_Å": 5.5, "neighbours": 2, "spins": "parallel", "J_meV": -0.46}, {"pair": "Co1–Co1", "distance_Å": 4.65, "neighbours": 2, "spins": "parallel", "J_meV": -1.0}]}, "ground_state": {"method": "r²SCAN+U", "program": "dft", "energy_above_hull_meV_per_atom": 47, "magnetic_order": "antiferromagnetic", "kind_of_order_is_decided_in_this_method": false}, "notes_on_the_results": {"notes": ["They are fitted to E = −Σ J e·e over pairs of unit vectors, so a positive J favours parallel spins. There are 16 couplings, out to 5.5 Å, which take in those of longer bonds. Of the couplings, 6 are too small to tell from none, and taken as none. The fit misses the energies by 0.43 meV per spin, where those energies span 73 meV per spin.", "All of one atom's couplings add up to: Co1 +95.3, Co2 +60.5 meV. In such a sum each counts as positive where it favours this order. In the model, parallel spins lie 73 meV per spin above this order, with the structure held.", "In the model this order is stable against every small turn, so no spiral, canting or other order lies lower.", "With the same couplings, quantum spins that all had one S would have mean-field and Curie–Weiss temperatures (S + 1)/S times as large as these classical ones. But the model's moments differ in size, and if the real spins do too, no such factor holds."]}, "run_times": {"this_property": ["r²SCAN+U single point, 12 runs (spin-polarised): from 35 s (18 atoms, 48 k-points) to 3.1 min (36 atoms, 24 k-points) on 4 vCPUs (Intel Xeon), summing to 20 min.", "r²SCAN+U single point, 12 runs (36 atoms, spin-polarised): from 11 s (24 k-points) to 2.1 min (32 k-points) on 16 vCPUs, summing to 9.7 min.", "UppASD, classical Heisenberg Monte Carlo temperature scan with the model's ground state and spin waves (6 spins and 36 couplings per cell, supercells of some thousands of spins): 42 s on 16 vCPUs (AMD EPYC).", "Together these used 4.1 vCPU-hours."]}}